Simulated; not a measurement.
{"formula": "Tl3PaI2Cl6", "space_group": "C2/m", "property": "Bader charges", "method": {"name": "r²SCAN+rVV10, with Bader's analysis of the density", "program": "our DFT code", "known_error": "In our tests on over 100 crystals, our DFT code's and VASP's mean charges of an element differed by 0.01 e in the median, and by about 0.3 e at most, in perchlorates, where our DFT code's match a calculation with all the electrons."}, "notes": ["A Bader charge is not an oxidation state: in a salt it's usually smaller, and in an alloy it also counts how the atoms share the space.", "Our own script averages the atoms' charges, and gives any maximum of the density on a bond between two like atoms of a non-metal or metalloid to those atoms.", "The values leave out spin–orbit coupling.", "The remaining notes are on the crystal's structure and ground state.", "Few compounds of Pa have been made, so a missing competing phase is likelier than usual.", "The ground state's two gaps alone don't show whether spin–orbit coupling has inverted the bands.", "Where empty 5f levels set the gap, that in r²SCAN+rVV10 can be far narrower than a hybrid functional's, and we haven't tested it against measurement.", "With spin–orbit coupling a gap in r²SCAN+rVV10 is usually too narrow, unless the bands are inverted, so it needn't be nearer the real one than the gap without."], "values": {"mean_charges_e": {"Tl": 0.7, "Pa": 2.65, "I": -0.6, "Cl": -0.6}, "mean_basin_volumes_Å3": {"Tl": 34.3, "Pa": 17.7, "I": 53.8, "Cl": 31.8}}, "structure": {"cell": {"a": 17.195, "b": 8.799, "c": 5.681, "beta": 90.74}, "sites": [["Tl", "2a", 0, 0, 0], ["Tl", "4f", 0.25, 0.25, 0.5], ["Pa", "2d", 0, 0.5, 0.5], ["I", "4i", 0.1943, 0, 0.9267], ["Cl", "4i", 0.3797, 0, 0.2377], ["Cl", "8j", 0.0685, 0.2913, 0.2659]], "relaxed_in": "r²SCAN+rVV10", "starting_structure": "a calculated one from the Alexandria database"}, "ground_state": {"method": "r²SCAN+rVV10", "program": "our DFT code", "energy_above_hull_meV_per_atom": 57, "magnetic_order": "none"}, "notes_on_the_results": {"notes": ["The basins leave out 3% of the cell, where the density is under 0.001 electrons per bohr³."]}, "run_times": {"this_property": ["Our DFT code, r²SCAN+rVV10 single point with Bader charges (12 atoms, 120 k-points): 19 s on 16 vCPUs (Intel Xeon)."]}}